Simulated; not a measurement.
{"material": "amorphous Al₀.₉Ba₀.₁O₁.₀₅N₀.₂₆ on GaN", "family": "amorphous insulators on GaN and silicon carbide", "design": {"channel": "GaN", "host": "Al", "guest": "Ba", "share": 0.1, "nitrogen": 0.2}, "what": "one periodic stack of amorphous Al₀.₉Ba₀.₁O₁.₀₅N₀.₂₆ and GaN(0001), with two interfaces", "formula": "Al51Ba6Ga120H18N137O66", "method": "Quenched from the melt with the learned potential PET-MAD, and partly relaxed in r²SCAN with the channel's inner planes held. The barriers use this stack's line-up, HSE06 edges for the channel, and dielectric-dependent PBE0 edges for the vibrating glass. The channel is two mirrored halves, whose backs are capped with hydrogen and face each other across a gap.", "check_against_measurements": {"summary": "Barriers for holes were compared with 18 photoemission values from three groups, mostly of simple oxides on GaN. A change of insulator within one group's values was 0.63 eV off, against 1.03 eV for predicting no change, but among the metal oxides alone it was hardly better than predicting no change. Barriers for electrons failed the same check (1.6 eV off, no better than no change), and oxynitrides, the interface's own dipole and the other properties are unchecked.", "properties": {"barrier for holes": {"bar": "missed, with an error in a change of 0.63 eV, where 0.5 was allowed and predicting no change gives 1.03", "least_change_taken_as_resolved": "0.65 eV"}}, "failed": {"barrier for electrons": "an error in a change of 1.63 eV, against a bar of 0.50 and 1.60 for predicting no change"}}, "known_limit": "Against 12 measured cases on GaN and SiC, ten of this method's conduction edges were within about 0.8 eV, as often high as low. MgO's was about 3 eV too low, and that of an oxide of Al and Ti 1.5 eV too high. So a change in the barrier for electrons between insulators was no better than predicting none.", "caveats": ["By our own rule, a cell is partly crystallised if its cations' strongest Bragg peak is over half a perfect crystal's. Glassy ones have 0.15 to 0.4 of it, and some lie between.", "The hybrid's gaps of these glasses can miss those of real films by about 2 eV either way. Silica's is 9.9 eV against a measured 8.9 (Afanas'ev and Stesmans, 2000), and MgO's barriers on GaN are 2.3 eV for holes and 0.1 for electrons, against a measured 1.2 and 2.8 (Supardan and colleagues, 2019)."], "against_photoemission": "This very pair wasn't compared. In the check's Al₂O₃ on GaN, the insulator's conduction edge over the channel's valence edge is 0.13 eV above the median of 3 series of measurements (whose values span 0.8 eV), and the barrier for holes is within 0.1 eV of the median of 2 series of measurements (whose values span 0.8 eV). Nitrogen moves the valence edge, and this design may miss by another amount.", "quench_ps": 13.8, "partly_crystallised": false, "strongest_bragg_peak_of_the_cations": 0.182, "barriers_ev": {"electrons": 2.218, "holes": 0.045}, "r2scan_gap_at_one_k_point_ev": 1.427, "largest_force_left_ev_angstrom": 0.131, "structure_from_learned_potential": {"lattice_angstrom": [[9.567, 5.524, 0.0], [-9.567, 5.524, 0.0], [0.0, 0.0, 47.646]], "sites_fractional": [["Ga", 0.0065, 0.5077, 0.5877], ["Ga", 0.1729, 0.8382, 0.5859], ["Ga", 0.004, 0.006, 0.588], ["Ga", 0.1705, 0.3388, 0.5898], ["Ga", 0.3368, 0.6694, 0.5891], ["Ga", 0.3334, 0.1696, 0.5897], ["Ga", 0.5014, 0.5055, 0.5928], ["Ga", 0.6703, 0.8396, 0.5854], ["Ga", 0.5082, 0.0059, 0.588], ["Ga", 0.6647, 0.3351, 0.59], ["Ga", 0.8367, 0.6724, 0.587], ["Ga", 0.8393, 0.1793, 0.5866], ["N", 0.172, 0.6716, 0.5742], ["N", 0.3412, 0.0073, 0.5757], ["N", 0.17, 0.1723, 0.5751], ["N", 0.3372, 0.5035, 0.5758], ["N", 0.5017, 0.8368, 0.5748], ["N", 0.4992, 0.3388, 0.577], ["N", 0.6672, 0.6693, 0.5753], ["N", 0.8366, 0.0072, 0.5744], ["N", 0.6693, 0.1725, 0.5742], ["N", 0.8348, 0.5027, 0.5765], ["N", 0.005, 0.8384, 0.5747], ["N", 0.0075, 0.3425, 0.5744], ["Ga", 0.1676, 0.6666, 0.5337], ["Ga", 0.3351, 0.002, 0.5342], ["Ga", 0.1675, 0.168, 0.5344], ["Ga", 0.3342, 0.5001, 0.535], ["Ga", 0.4993, 0.8334, 0.5339], ["Ga", 0.4997, 0.3346, 0.5354], ["Ga", 0.6653, 0.6655, 0.5343], ["Ga", 0.8341, 0.0012, 0.5337], ["Ga", 0.6668, 0.1675, 0.5339], ["Ga", 0.8332, 0.4994, 0.5347], ["Ga", 0.0004, 0.8342, 0.5338], ["Ga", 0.0019, 0.3346, 0.5339], ["N", 0.0, 0.5, 0.5209], ["N", 0.1667, 0.8333, 0.5209], ["N", 0.0, 0.0, 0.5209], ["N", 0.1667, 0.3333, 0.5209], ["N", 0.3333, 0.6667, 0.5209], ["N", 0.3333, 0.1667, 0.5209], ["N", 0.5, 0.5, 0.5209], ["N", 0.6667, 0.8333, 0.5209], ["N", 0.5, 0.0, 0.5209], ["N", 0.6667, 0.3333, 0.5209], ["N", 0.8333, 0.6667, 0.5209], ["N", 0.8333, 0.1667, 0.5209], ["Ga", 0.0, 0.5, 0.4799], ["Ga", 0.1667, 0.8333, 0.4799], ["Ga", 0.0, 0.0, 0.4799], ["Ga", 0.1667, 0.3333, 0.4799], ["Ga", 0.3333, 0.6667, 0.4799], ["Ga", 0.3333, 0.1667, 0.4799], ["Ga", 0.5, 0.5, 0.4799], ["Ga", 0.6667, 0.8333, 0.4799], ["Ga", 0.5, 0.0, 0.4799], ["Ga", 0.6667, 0.3333, 0.4799], ["Ga", 0.8333, 0.6667, 0.4799], ["Ga", 0.8333, 0.1667, 0.4799], ["N", 0.1667, 0.6667, 0.4664], ["N", 0.3333, 1.0, 0.4664], ["N", 0.1667, 0.1667, 0.4664], ["N", 0.3333, 0.5, 0.4664], ["N", 0.5, 0.8333, 0.4664], ["N", 0.5, 0.3333, 0.4664], ["N", 0.6667, 0.6667, 0.4664], ["N", 0.8333, 1.0, 0.4664], ["N", 0.6667, 0.1667, 0.4664], ["N", 0.8333, 0.5, 0.4664], ["N", 0.0, 0.8333, 0.4664], ["N", 1.0, 0.3333, 0.4664], ["Ga", 0.1667, 0.6667, 0.4253], ["Ga", 0.3333, 1.0, 0.4253], ["Ga", 0.1667, 0.1667, 0.4253], ["Ga", 0.3333, 0.5, 0.4253], ["Ga", 0.5, 0.8333, 0.4253], ["Ga", 0.5, 0.3333, 0.4253], ["Ga", 0.6667, 0.6667, 0.4253], ["Ga", 0.8333, 1.0, 0.4253], ["Ga", 0.6667, 0.1667, 0.4253], ["Ga", 0.8333, 0.5, 0.4253], ["Ga", 0.0, 0.8333, 0.4253], ["Ga", 1.0, 0.3333, 0.4253], ["N", 0.0, 0.5, 0.4119], ["N", 0.1667, 0.8333, 0.4119], ["N", 0.0, 0.0, 0.4119], ["N", 0.1667, 0.3333, 0.4119], ["N", 0.3333, 0.6667, 0.4119], ["N", 0.3333, 0.1667, 0.4119], ["N", 0.5, 0.5, 0.4119], ["N", 0.6667, 0.8333, 0.4119], ["N", 0.5, 0.0, 0.4119], ["N", 0.6667, 0.3333, 0.4119], ["N", 0.8333, 0.6667, 0.4119], ["N", 0.8333, 0.1667, 0.4119], ["Ga", 0.0, 0.5, 0.3708], ["Ga", 0.1667, 0.8333, 0.3708], ["Ga", 0.0, 0.0, 0.3708], ["Ga", 0.1667, 0.3333, 0.3708], ["Ga", 0.3333, 0.6667, 0.3708], ["Ga", 0.3333, 0.1667, 0.3708], ["Ga", 0.5, 0.5, 0.3708], ["Ga", 0.6667, 0.8333, 0.3708], ["Ga", 0.5, 0.0, 0.3708], ["Ga", 0.6667, 0.3333, 0.3708], ["Ga", 0.8333, 0.6667, 0.3708], ["Ga", 0.8333, 0.1667, 0.3708], ["N", 0.1667, 0.6667, 0.3574], ["N", 0.3333, 1.0, 0.3574], ["N", 0.1667, 0.1667, 0.3574], ["N", 0.3333, 0.5, 0.3574], ["N", 0.5, 0.8333, 0.3574], ["N", 0.5, 0.3333, 0.3574], ["N", 0.6667, 0.6667, 0.3574], ["N", 0.8333, 1.0, 0.3574], ["N", 0.6667, 0.1667, 0.3574], ["N", 0.8333, 0.5, 0.3574], ["N", 0.0, 0.8333, 0.3574], ["N", 1.0, 0.3333, 0.3574], ["H", 0.3333, 1.0, 0.336], ["H", 0.1667, 0.1667, 0.336], ["H", 0.3333, 0.5, 0.336], ["H", 0.5, 0.8333, 0.336], ["H", 0.6667, 0.6667, 0.336], ["H", 0.6667, 0.1667, 0.336], ["H", 0.8333, 0.5, 0.336], ["H", 0.0, 0.8333, 0.336], ["H", 1.0, 0.3333, 0.336], ["Ga", 0.9998, 0.4976, 0.0034], ["Ga", 0.1651, 0.8337, 0.002], ["Ga", 0.0007, 0.9954, 0.0027], ["Ga", 0.1639, 0.3306, 0.0007], ["Ga", 0.3312, 0.6688, 0.9981], ["Ga", 0.3338, 0.1709, 0.0023], ["Ga", 0.501, 0.4984, 0.9975], ["Ga", 0.6675, 0.8307, 0.9979], ["Ga", 0.4949, 0.0001, 0.9967], ["Ga", 0.6724, 0.332, 0.999], ["Ga", 0.84, 0.6646, 0.996], ["Ga", 0.8335, 0.162, 0.0028], ["N", 0.1686, 0.6679, 0.0137], ["N", 0.3334, 0.0014, 0.0131], ["N", 0.1671, 0.1676, 0.0152], ["N", 0.3323, 0.5015, 0.0122], ["N", 0.5006, 0.8356, 0.011], ["N", 0.5054, 0.3351, 0.0128], ["N", 0.6707, 0.6651, 0.0108], ["N", 0.8288, 0.9932, 0.0141], ["N", 0.6624, 0.1601, 0.0126], ["N", 0.8328, 0.4998, 0.014], ["N", 0.9975, 0.827, 0.0143], ["N", 0.0006, 0.3312, 0.0151], ["Ga", 0.1679, 0.667, 0.0549], ["Ga", 0.3342, 0.0003, 0.0545], ["Ga", 0.1668, 0.1672, 0.0554], ["Ga", 0.3336, 0.5006, 0.0537], ["Ga", 0.5006, 0.8342, 0.0532], ["Ga", 0.5017, 0.3347, 0.0541], ["Ga", 0.668, 0.6665, 0.0529], ["Ga", 0.8319, 0.9982, 0.0549], ["Ga", 0.6651, 0.1656, 0.0541], ["Ga", 0.8324, 0.5006, 0.0544], ["Ga", 0.9986, 0.8312, 0.0548], ["Ga", 0.0008, 0.3331, 0.0555], ["N", 0.0, 0.5, 0.0679], ["N", 0.1667, 0.8333, 0.0679], ["N", 0.0, 0.0, 0.0679], ["N", 0.1667, 0.3333, 0.0679], ["N", 0.3333, 0.6667, 0.0679], ["N", 0.3333, 0.1667, 0.0679], ["N", 0.5, 0.5, 0.0679], ["N", 0.6667, 0.8333, 0.0679], ["N", 0.5, 0.0, 0.0679], ["N", 0.6667, 0.3333, 0.0679], ["N", 0.8333, 0.6667, 0.0679], ["N", 0.8333, 0.1667, 0.0679], ["Ga", 0.0, 0.5, 0.109], ["Ga", 0.1667, 0.8333, 0.109], ["Ga", 0.0, 0.0, 0.109], ["Ga", 0.1667, 0.3333, 0.109], ["Ga", 0.3333, 0.6667, 0.109], ["Ga", 0.3333, 0.1667, 0.109], ["Ga", 0.5, 0.5, 0.109], ["Ga", 0.6667, 0.8333, 0.109], ["Ga", 0.5, 0.0, 0.109], ["Ga", 0.6667, 0.3333, 0.109], ["Ga", 0.8333, 0.6667, 0.109], ["Ga", 0.8333, 0.1667, 0.109], ["N", 0.1667, 0.6667, 0.1225], ["N", 0.3333, 1.0, 0.1225], ["N", 0.1667, 0.1667, 0.1225], ["N", 0.3333, 0.5, 0.1225], ["N", 0.5, 0.8333, 0.1225], ["N", 0.5, 0.3333, 0.1225], ["N", 0.6667, 0.6667, 0.1225], ["N", 0.8333, 1.0, 0.1225], ["N", 0.6667, 0.1667, 0.1225], ["N", 0.8333, 0.5, 0.1225], ["N", 0.0, 0.8333, 0.1225], ["N", 1.0, 0.3333, 0.1225], ["Ga", 0.1667, 0.6667, 0.1635], ["Ga", 0.3333, 1.0, 0.1635], ["Ga", 0.1667, 0.1667, 0.1635], ["Ga", 0.3333, 0.5, 0.1635], ["Ga", 0.5, 0.8333, 0.1635], ["Ga", 0.5, 0.3333, 0.1635], ["Ga", 0.6667, 0.6667, 0.1635], ["Ga", 0.8333, 1.0, 0.1635], ["Ga", 0.6667, 0.1667, 0.1635], ["Ga", 0.8333, 0.5, 0.1635], ["Ga", 0.0, 0.8333, 0.1635], ["Ga", 1.0, 0.3333, 0.1635], ["N", 0.0, 0.5, 0.177], ["N", 0.1667, 0.8333, 0.177], ["N", 0.0, 0.0, 0.177], ["N", 0.1667, 0.3333, 0.177], ["N", 0.3333, 0.6667, 0.177], ["N", 0.3333, 0.1667, 0.177], ["N", 0.5, 0.5, 0.177], ["N", 0.6667, 0.8333, 0.177], ["N", 0.5, 0.0, 0.177], ["N", 0.6667, 0.3333, 0.177], ["N", 0.8333, 0.6667, 0.177], ["N", 0.8333, 0.1667, 0.177], ["Ga", 0.0, 0.5, 0.218], ["Ga", 0.1667, 0.8333, 0.218], ["Ga", 0.0, 0.0, 0.218], ["Ga", 0.1667, 0.3333, 0.218], ["Ga", 0.3333, 0.6667, 0.218], ["Ga", 0.3333, 0.1667, 0.218], ["Ga", 0.5, 0.5, 0.218], ["Ga", 0.6667, 0.8333, 0.218], ["Ga", 0.5, 0.0, 0.218], ["Ga", 0.6667, 0.3333, 0.218], ["Ga", 0.8333, 0.6667, 0.218], ["Ga", 0.8333, 0.1667, 0.218], ["N", 0.1667, 0.6667, 0.2315], ["N", 0.3333, 1.0, 0.2315], ["N", 0.1667, 0.1667, 0.2315], ["N", 0.3333, 0.5, 0.2315], ["N", 0.5, 0.8333, 0.2315], ["N", 0.5, 0.3333, 0.2315], ["N", 0.6667, 0.6667, 0.2315], ["N", 0.8333, 1.0, 0.2315], ["N", 0.6667, 0.1667, 0.2315], ["N", 0.8333, 0.5, 0.2315], ["N", 0.0, 0.8333, 0.2315], ["N", 1.0, 0.3333, 0.2315], ["H", 0.3333, 1.0, 0.2529], ["H", 0.1667, 0.1667, 0.2529], ["H", 0.3333, 0.5, 0.2529], ["H", 0.5, 0.8333, 0.2529], ["H", 0.6667, 0.6667, 0.2529], ["H", 0.6667, 0.1667, 0.2529], ["H", 0.8333, 0.5, 0.2529], ["H", 0.0, 0.8333, 0.2529], ["H", 1.0, 0.3333, 0.2529], ["Al", 0.2689, 0.3449, 0.7036], ["Al", 0.2757, 0.1653, 0.8922], ["O", 0.7131, 0.7602, 0.9046], ["O", 0.4255, 0.2451, 0.87], ["Al", 0.9974, 0.1348, 0.9496], ["Al", 0.1563, 0.174, 0.645], ["O", 0.3715, 0.0063, 0.6739], ["Ba", 0.1725, 0.0865, 0.7662], ["O", 0.8681, 0.5285, 0.8096], ["Al", 0.5331, 0.3371, 0.7757], ["O", 0.8281, 0.1221, 0.8641], ["Al", 0.3183, 0.6899, 0.7468], ["O", 0.4512, 0.4296, 0.7111], ["O", 0.7175, 0.3647, 0.8621], ["O", 0.1986, 0.9557, 0.7207], ["O", 0.0884, 0.9053, 0.667], ["Al", 0.1712, 0.1426, 0.8332], ["Al", 0.8382, 0.3175, 0.6976], ["Al", 0.4415, 0.8862, 0.8644], ["O", 0.7853, 0.7814, 0.6694], ["O", 0.875, 0.0615, 0.6729], ["N", 0.3433, 0.6799, 0.6293], ["O", 0.9032, 0.8039, 0.7824], ["Al", 0.0394, 0.6606, 0.9487], ["Al", 0.7199, 0.3817, 0.8261], ["O", 0.542, 0.0026, 0.6277], ["Al", 0.0545, 0.4712, 0.9023], ["Al", 0.307, 0.716, 0.9208], ["O", 0.5382, 0.8113, 0.6763], ["O", 0.8738, 0.1839, 0.9647], ["O", 0.3337, 0.7732, 0.8389], ["O", 0.6998, 0.1988, 0.6769], ["O", 0.6457, 0.8052, 0.9576], ["Al", 0.8442, 0.0346, 0.6379], ["Al", 0.0095, 0.3539, 0.6419], ["Ba", 0.4933, 0.6527, 0.8117], ["Ba", 0.98, 0.869, 0.8877], ["O", 0.325, 0.1735, 0.9625], ["N", 0.5063, 0.5343, 0.6329], ["Ba", 0.6687, 0.4629, 0.923], ["N", 0.4751, 0.4877, 0.9581], ["Al", 0.5051, 0.8377, 0.6425], ["Al", 0.2833, 0.0066, 0.9481], ["Al", 0.5229, 0.8322, 0.7119], ["Al", 0.1842, 0.6848, 0.6424], ["O", 0.9425, 0.5926, 0.758], ["O", 0.7925, 0.4437, 0.7065], ["O", 0.2861, 0.1317, 0.6286], ["O", 0.8941, 0.251, 0.7266], ["Al", 0.7936, 0.5314, 0.7365], ["O", 0.3059, 0.32, 0.9107], ["N", 0.1968, 0.7129, 0.6798], ["Al", 0.3272, 0.4691, 0.8888], ["Al", 0.8724, 0.9514, 0.8017], ["O", 0.1439, 0.7928, 0.7966], ["O", 0.7253, 0.6541, 0.7356], ["Al", 0.3348, 0.5121, 0.6446], ["Al", 0.5301, 0.0283, 0.9232], ["O", 0.0009, 0.3983, 0.6779], ["O", 0.0284, 0.1043, 0.812], ["O", 0.5006, 0.0631, 0.8523], ["Al", 0.28, 0.8784, 0.7012], ["O", 0.4028, 0.8824, 0.902], ["O", 0.4963, 0.4736, 0.7699], ["O", 0.1665, 0.8342, 0.9622], ["N", 0.858, 0.9909, 0.7642], ["N", 0.4559, 0.9959, 0.7955], ["Al", 0.7512, 0.9044, 0.9275], ["Al", 0.5295, 0.5551, 0.7371], ["O", 0.8236, 0.8637, 0.8365], ["O", 0.0423, 0.5204, 0.6269], ["O", 0.5649, 0.1859, 0.9092], ["O", 0.3502, 0.6896, 0.9584], ["Al", 0.2524, 0.9783, 0.6482], ["N", 0.1184, 0.6454, 0.9158], ["O", 0.6543, 0.0904, 0.7584], ["Al", 0.8065, 0.9162, 0.6931], ["N", 0.4828, 0.5297, 0.8639], ["O", 0.6392, 0.2951, 0.6272], ["N", 0.4146, 0.6358, 0.9097], ["O", 0.1382, 0.1041, 0.8686], ["O", 0.3249, 0.6926, 0.7828], ["Ba", 0.0269, 0.3308, 0.8307], ["O", 0.7165, 0.9854, 0.8121], ["Al", 0.4308, 0.1109, 0.8203], ["O", 0.7131, 0.3265, 0.9617], ["O", 0.9389, 0.9173, 0.7151], ["Al", 0.8437, 0.146, 0.9006], ["Al", 0.1591, 0.5465, 0.6927], ["Al", 0.443, 0.3702, 0.8437], ["Al", 0.3039, 0.8128, 0.8047], ["Al", 0.5697, 0.2154, 0.874], ["O", 0.8276, 0.699, 0.6254], ["O", 0.0051, 0.4955, 0.9645], ["O", 0.4475, 0.005, 0.9566], ["O", 0.1871, 0.8316, 0.6249], ["O", 0.242, 0.0263, 0.914], ["N", 0.3967, 0.8731, 0.7299], ["N", 0.8964, 0.3233, 0.9131], ["Al", 0.6799, 0.1741, 0.6411], ["Al", 0.792, 0.0782, 0.7428], ["O", 0.6759, 0.8547, 0.6268], ["N", 0.8473, 0.1957, 0.6266], ["N", 0.5345, 0.3157, 0.8156], ["O", 0.5815, 0.8437, 0.8636], ["O", 0.7558, 0.2639, 0.8057], ["Al", 0.3196, 0.3238, 0.9481], ["Al", 0.1099, 0.0076, 0.6984], ["Ba", 0.519, 0.2904, 0.6788], ["O", 0.1607, 0.4415, 0.8799], ["O", 0.1736, 0.3058, 0.7354], ["O", 0.2771, 0.3267, 0.8302], ["Al", 0.4674, 0.0311, 0.7561], ["Al", 0.8479, 0.836, 0.7486], ["Al", 0.0616, 0.3673, 0.7443], ["O", 0.6757, 0.0111, 0.9177], ["O", 0.9968, 0.3807, 0.7765], ["Al", 0.4817, 0.6485, 0.9461], ["O", 0.2594, 0.0673, 0.8186], ["N", 0.2014, 0.1838, 0.6824], ["O", 0.9982, 0.9949, 0.9655], ["O", 0.7027, 0.3952, 0.7619], ["Al", 0.5618, 0.6954, 0.8838], ["O", 0.4391, 0.1765, 0.7566], ["O", 0.8783, 0.6527, 0.9577], ["Al", 0.8664, 0.33, 0.9501], ["Al", 0.9722, 0.6922, 0.7894], ["Al", 0.8592, 0.4172, 0.7794], ["O", 0.4689, 0.6775, 0.7337], ["Al", 0.9403, 0.8458, 0.6468], ["O", 0.1559, 0.2951, 0.9608], ["Al", 0.6516, 0.0824, 0.7961], ["Al", 0.6704, 0.6883, 0.6413], ["N", 0.9244, 0.051, 0.9165], ["N", 0.9922, 0.0125, 0.6275], ["Al", 0.7464, 0.9613, 0.8477], ["N", 0.1705, 0.3424, 0.6305], ["O", 0.2756, 0.4858, 0.6808], ["O", 0.7021, 0.9393, 0.7178], ["O", 0.1663, 0.5448, 0.73]]}, "structure_after_r2scan": {"lattice_angstrom": [[9.567, 5.524, 0.0], [-9.567, 5.524, 0.0], [0.0, 0.0, 47.646]], "sites_fractional": [["Ga", 0.0036, 0.5044, 0.5881], ["Ga", 0.1701, 0.8352, 0.5863], ["Ga", 0.0008, 0.0031, 0.5886], ["Ga", 0.1674, 0.3353, 0.5901], ["Ga", 0.3334, 0.6662, 0.5895], ["Ga", 0.3302, 0.1659, 0.5901], ["Ga", 0.4981, 0.5024, 0.5931], ["Ga", 0.6672, 0.8365, 0.5859], ["Ga", 0.5056, 0.0029, 0.5883], ["Ga", 0.6616, 0.3317, 0.5903], ["Ga", 0.8337, 0.6696, 0.5874], ["Ga", 0.8363, 0.176, 0.5871], ["N", 0.1689, 0.6687, 0.5744], ["N", 0.3385, 0.0043, 0.5759], ["N", 0.1673, 0.1691, 0.5753], ["N", 0.3342, 0.5007, 0.576], ["N", 0.499, 0.8339, 0.575], ["N", 0.4962, 0.3355, 0.5772], ["N", 0.6646, 0.6668, 0.5754], ["N", 0.8336, 0.0042, 0.5747], ["N", 0.6667, 0.1694, 0.5744], ["N", 0.8322, 0.5001, 0.5767], ["N", 0.0024, 0.8359, 0.575], ["N", 0.0045, 0.3394, 0.5746], ["Ga", 0.1673, 0.6664, 0.5339], ["Ga", 0.3348, 0.0017, 0.5345], ["Ga", 0.1672, 0.1677, 0.5346], ["Ga", 0.3338, 0.4997, 0.5352], ["Ga", 0.4991, 0.8331, 0.5341], ["Ga", 0.4992, 0.3342, 0.5356], ["Ga", 0.665, 0.6653, 0.5344], ["Ga", 0.8338, 0.0009, 0.5339], ["Ga", 0.6666, 0.1672, 0.534], ["Ga", 0.8329, 0.4992, 0.5349], ["Ga", 0.0002, 0.834, 0.5341], ["Ga", 0.0016, 0.3343, 0.5341], ["N", 0.0, 0.5, 0.5209], ["N", 0.1667, 0.8333, 0.5209], ["N", 0.0, 0.0, 0.5209], ["N", 0.1667, 0.3333, 0.5209], ["N", 0.3333, 0.6667, 0.5209], ["N", 0.3333, 0.1667, 0.5209], ["N", 0.5, 0.5, 0.5209], ["N", 0.6667, 0.8333, 0.5209], ["N", 0.5, 0.0, 0.5209], ["N", 0.6667, 0.3333, 0.5209], ["N", 0.8333, 0.6667, 0.5209], ["N", 0.8333, 0.1667, 0.5209], ["Ga", 0.0, 0.5, 0.4799], ["Ga", 0.1667, 0.8333, 0.4799], ["Ga", 0.0, 0.0, 0.4799], ["Ga", 0.1667, 0.3333, 0.4799], ["Ga", 0.3333, 0.6667, 0.4799], ["Ga", 0.3333, 0.1667, 0.4799], ["Ga", 0.5, 0.5, 0.4799], ["Ga", 0.6667, 0.8333, 0.4799], ["Ga", 0.5, 0.0, 0.4799], ["Ga", 0.6667, 0.3333, 0.4799], ["Ga", 0.8333, 0.6667, 0.4799], ["Ga", 0.8333, 0.1667, 0.4799], ["N", 0.1667, 0.6667, 0.4664], ["N", 0.3333, 1.0, 0.4664], ["N", 0.1667, 0.1667, 0.4664], ["N", 0.3333, 0.5, 0.4664], ["N", 0.5, 0.8333, 0.4664], ["N", 0.5, 0.3333, 0.4664], ["N", 0.6667, 0.6667, 0.4664], ["N", 0.8333, 1.0, 0.4664], ["N", 0.6667, 0.1667, 0.4664], ["N", 0.8333, 0.5, 0.4664], ["N", 0.0, 0.8333, 0.4664], ["N", 1.0, 0.3333, 0.4664], ["Ga", 0.1667, 0.6667, 0.4253], ["Ga", 0.3333, 1.0, 0.4253], ["Ga", 0.1667, 0.1667, 0.4253], ["Ga", 0.3333, 0.5, 0.4253], ["Ga", 0.5, 0.8333, 0.4253], ["Ga", 0.5, 0.3333, 0.4253], ["Ga", 0.6667, 0.6667, 0.4253], ["Ga", 0.8333, 1.0, 0.4253], ["Ga", 0.6667, 0.1667, 0.4253], ["Ga", 0.8333, 0.5, 0.4253], ["Ga", 0.0, 0.8333, 0.4253], ["Ga", 1.0, 0.3333, 0.4253], ["N", 0.0, 0.5, 0.4119], ["N", 0.1667, 0.8333, 0.4119], ["N", 0.0, 0.0, 0.4119], ["N", 0.1667, 0.3333, 0.4119], ["N", 0.3333, 0.6667, 0.4119], ["N", 0.3333, 0.1667, 0.4119], ["N", 0.5, 0.5, 0.4119], ["N", 0.6667, 0.8333, 0.4119], ["N", 0.5, 0.0, 0.4119], ["N", 0.6667, 0.3333, 0.4119], ["N", 0.8333, 0.6667, 0.4119], ["N", 0.8333, 0.1667, 0.4119], ["Ga", 0.0, 0.5, 0.3708], ["Ga", 0.1667, 0.8333, 0.3708], ["Ga", 0.0, 0.0, 0.3708], ["Ga", 0.1667, 0.3333, 0.3708], ["Ga", 0.3333, 0.6667, 0.3708], ["Ga", 0.3333, 0.1667, 0.3708], ["Ga", 0.5, 0.5, 0.3708], ["Ga", 0.6667, 0.8333, 0.3708], ["Ga", 0.5, 0.0, 0.3708], ["Ga", 0.6667, 0.3333, 0.3708], ["Ga", 0.8333, 0.6667, 0.3708], ["Ga", 0.8333, 0.1667, 0.3708], ["N", 0.1667, 0.6667, 0.3574], ["N", 0.3333, 1.0, 0.3574], ["N", 0.1667, 0.1667, 0.3574], ["N", 0.3333, 0.5, 0.3574], ["N", 0.5, 0.8333, 0.3574], ["N", 0.5, 0.3333, 0.3574], ["N", 0.6667, 0.6667, 0.3574], ["N", 0.8333, 1.0, 0.3574], ["N", 0.6667, 0.1667, 0.3574], ["N", 0.8333, 0.5, 0.3574], ["N", 0.0, 0.8333, 0.3574], ["N", 1.0, 0.3333, 0.3574], ["H", 0.3333, 1.0, 0.336], ["H", 0.1667, 0.1667, 0.336], ["H", 0.3333, 0.5, 0.336], ["H", 0.5, 0.8333, 0.336], ["H", 0.6667, 0.6667, 0.336], ["H", 0.6667, 0.1667, 0.336], ["H", 0.8333, 0.5, 0.336], ["H", 0.0, 0.8333, 0.336], ["H", 1.0, 0.3333, 0.336], ["Ga", 0.9998, 0.4969, 0.0035], ["Ga", 0.1652, 0.8332, 0.0022], ["Ga", 0.0015, 0.9958, 0.0028], ["Ga", 0.1643, 0.3302, 0.0007], ["Ga", 0.3318, 0.6681, 0.9981], ["Ga", 0.334, 0.1704, 0.0023], ["Ga", 0.5014, 0.4977, 0.9976], ["Ga", 0.6675, 0.8303, 0.9979], ["Ga", 0.4949, 0.9997, 0.9969], ["Ga", 0.6727, 0.3318, 0.999], ["Ga", 0.8402, 0.6641, 0.9962], ["Ga", 0.8338, 0.1616, 0.0028], ["N", 0.169, 0.6674, 0.0137], ["N", 0.3336, 0.0011, 0.0133], ["N", 0.1681, 0.1679, 0.0154], ["N", 0.3326, 0.501, 0.0124], ["N", 0.5007, 0.8353, 0.0112], ["N", 0.5058, 0.3343, 0.0129], ["N", 0.6711, 0.665, 0.0111], ["N", 0.8292, 0.9929, 0.0142], ["N", 0.6629, 0.1598, 0.0128], ["N", 0.8332, 0.4994, 0.0142], ["N", 0.9978, 0.827, 0.0145], ["N", 0.0011, 0.3309, 0.0152], ["Ga", 0.168, 0.6669, 0.0547], ["Ga", 0.3341, 0.0004, 0.0545], ["Ga", 0.1669, 0.1673, 0.0554], ["Ga", 0.3335, 0.5004, 0.0536], ["Ga", 0.5006, 0.8343, 0.0532], ["Ga", 0.5018, 0.3347, 0.054], ["Ga", 0.6681, 0.6665, 0.0529], ["Ga", 0.8318, 0.9981, 0.0548], ["Ga", 0.6651, 0.1655, 0.054], ["Ga", 0.8324, 0.5007, 0.0545], ["Ga", 0.9985, 0.8312, 0.0548], ["Ga", 0.0009, 0.3331, 0.0555], ["N", 0.0, 0.5, 0.0679], ["N", 0.1667, 0.8333, 0.0679], ["N", 0.0, 0.0, 0.0679], ["N", 0.1667, 0.3333, 0.0679], ["N", 0.3333, 0.6667, 0.0679], ["N", 0.3333, 0.1667, 0.0679], ["N", 0.5, 0.5, 0.0679], ["N", 0.6667, 0.8333, 0.0679], ["N", 0.5, 0.0, 0.0679], ["N", 0.6667, 0.3333, 0.0679], ["N", 0.8333, 0.6667, 0.0679], ["N", 0.8333, 0.1667, 0.0679], ["Ga", 0.0, 0.5, 0.109], ["Ga", 0.1667, 0.8333, 0.109], ["Ga", 0.0, 0.0, 0.109], ["Ga", 0.1667, 0.3333, 0.109], ["Ga", 0.3333, 0.6667, 0.109], ["Ga", 0.3333, 0.1667, 0.109], ["Ga", 0.5, 0.5, 0.109], ["Ga", 0.6667, 0.8333, 0.109], ["Ga", 0.5, 0.0, 0.109], ["Ga", 0.6667, 0.3333, 0.109], ["Ga", 0.8333, 0.6667, 0.109], ["Ga", 0.8333, 0.1667, 0.109], ["N", 0.1667, 0.6667, 0.1225], ["N", 0.3333, 1.0, 0.1225], ["N", 0.1667, 0.1667, 0.1225], ["N", 0.3333, 0.5, 0.1225], ["N", 0.5, 0.8333, 0.1225], ["N", 0.5, 0.3333, 0.1225], ["N", 0.6667, 0.6667, 0.1225], ["N", 0.8333, 1.0, 0.1225], ["N", 0.6667, 0.1667, 0.1225], ["N", 0.8333, 0.5, 0.1225], ["N", 0.0, 0.8333, 0.1225], ["N", 1.0, 0.3333, 0.1225], ["Ga", 0.1667, 0.6667, 0.1635], ["Ga", 0.3333, 1.0, 0.1635], ["Ga", 0.1667, 0.1667, 0.1635], ["Ga", 0.3333, 0.5, 0.1635], ["Ga", 0.5, 0.8333, 0.1635], ["Ga", 0.5, 0.3333, 0.1635], ["Ga", 0.6667, 0.6667, 0.1635], ["Ga", 0.8333, 1.0, 0.1635], ["Ga", 0.6667, 0.1667, 0.1635], ["Ga", 0.8333, 0.5, 0.1635], ["Ga", 0.0, 0.8333, 0.1635], ["Ga", 1.0, 0.3333, 0.1635], ["N", 0.0, 0.5, 0.177], ["N", 0.1667, 0.8333, 0.177], ["N", 0.0, 0.0, 0.177], ["N", 0.1667, 0.3333, 0.177], ["N", 0.3333, 0.6667, 0.177], ["N", 0.3333, 0.1667, 0.177], ["N", 0.5, 0.5, 0.177], ["N", 0.6667, 0.8333, 0.177], ["N", 0.5, 0.0, 0.177], ["N", 0.6667, 0.3333, 0.177], ["N", 0.8333, 0.6667, 0.177], ["N", 0.8333, 0.1667, 0.177], ["Ga", 0.0, 0.5, 0.218], ["Ga", 0.1667, 0.8333, 0.218], ["Ga", 0.0, 0.0, 0.218], ["Ga", 0.1667, 0.3333, 0.218], ["Ga", 0.3333, 0.6667, 0.218], ["Ga", 0.3333, 0.1667, 0.218], ["Ga", 0.5, 0.5, 0.218], ["Ga", 0.6667, 0.8333, 0.218], ["Ga", 0.5, 0.0, 0.218], ["Ga", 0.6667, 0.3333, 0.218], ["Ga", 0.8333, 0.6667, 0.218], ["Ga", 0.8333, 0.1667, 0.218], ["N", 0.1667, 0.6667, 0.2315], ["N", 0.3333, 1.0, 0.2315], ["N", 0.1667, 0.1667, 0.2315], ["N", 0.3333, 0.5, 0.2315], ["N", 0.5, 0.8333, 0.2315], ["N", 0.5, 0.3333, 0.2315], ["N", 0.6667, 0.6667, 0.2315], ["N", 0.8333, 1.0, 0.2315], ["N", 0.6667, 0.1667, 0.2315], ["N", 0.8333, 0.5, 0.2315], ["N", 0.0, 0.8333, 0.2315], ["N", 1.0, 0.3333, 0.2315], ["H", 0.3333, 1.0, 0.2529], ["H", 0.1667, 0.1667, 0.2529], ["H", 0.3333, 0.5, 0.2529], ["H", 0.5, 0.8333, 0.2529], ["H", 0.6667, 0.6667, 0.2529], ["H", 0.6667, 0.1667, 0.2529], ["H", 0.8333, 0.5, 0.2529], ["H", 0.0, 0.8333, 0.2529], ["H", 1.0, 0.3333, 0.2529], ["Al", 0.2617, 0.3374, 0.7042], ["Al", 0.2666, 0.1604, 0.8925], ["O", 0.7102, 0.7559, 0.9053], ["O", 0.4163, 0.2398, 0.8704], ["Al", 0.9977, 0.1333, 0.9493], ["Al", 0.1516, 0.169, 0.6457], ["O", 0.3651, 0.9976, 0.6743], ["Ba", 0.1639, 0.0858, 0.7661], ["O", 0.8553, 0.5195, 0.8103], ["Al", 0.5247, 0.3287, 0.7763], ["O", 0.8238, 0.1201, 0.8647], ["Al", 0.3106, 0.6808, 0.7478], ["O", 0.4434, 0.4199, 0.7122], ["O", 0.7068, 0.361, 0.8629], ["O", 0.1924, 0.9471, 0.7211], ["O", 0.0816, 0.8993, 0.6675], ["Al", 0.163, 0.1357, 0.8336], ["Al", 0.8313, 0.3102, 0.698], ["Al", 0.4386, 0.8819, 0.8652], ["O", 0.7792, 0.7751, 0.6702], ["O", 0.8661, 0.0531, 0.6736], ["N", 0.3376, 0.6749, 0.6297], ["O", 0.9002, 0.7987, 0.7831], ["Al", 0.0396, 0.6597, 0.9488], ["Al", 0.7097, 0.3726, 0.8268], ["O", 0.5383, 0.998, 0.6279], ["Al", 0.0539, 0.4693, 0.9026], ["Al", 0.3058, 0.7128, 0.9211], ["O", 0.529, 0.8017, 0.6767], ["O", 0.8754, 0.1837, 0.965], ["O", 0.331, 0.7665, 0.8403], ["O", 0.6932, 0.1923, 0.6772], ["O", 0.6457, 0.8039, 0.958], ["Al", 0.8385, 0.0295, 0.6387], ["Al", 0.0047, 0.349, 0.6424], ["Ba", 0.5023, 0.6579, 0.8116], ["Ba", 0.9739, 0.8596, 0.8863], ["O", 0.3246, 0.1718, 0.9627], ["N", 0.5009, 0.5291, 0.6332], ["Ba", 0.6725, 0.4603, 0.9217], ["N", 0.4756, 0.4855, 0.9583], ["Al", 0.4984, 0.8326, 0.6432], ["Al", 0.2813, 0.0046, 0.948], ["Al", 0.5143, 0.8225, 0.7125], ["Al", 0.1779, 0.6792, 0.643], ["O", 0.9346, 0.584, 0.7589], ["O", 0.7861, 0.4366, 0.707], ["O", 0.2802, 0.1254, 0.6288], ["O", 0.8835, 0.2415, 0.7272], ["Al", 0.7869, 0.5239, 0.7371], ["O", 0.3013, 0.3167, 0.9109], ["N", 0.1885, 0.7044, 0.6804], ["Al", 0.3251, 0.4663, 0.8886], ["Al", 0.8652, 0.945, 0.8024], ["O", 0.1308, 0.7708, 0.801], ["O", 0.7186, 0.6469, 0.7365], ["Al", 0.33, 0.5072, 0.6453], ["Al", 0.5288, 0.0265, 0.9237], ["O", 0.9941, 0.3905, 0.6784], ["O", 0.02, 0.0986, 0.8126], ["O", 0.4921, 0.0571, 0.8529], ["Al", 0.2734, 0.8695, 0.7017], ["O", 0.4013, 0.8797, 0.9028], ["O", 0.4906, 0.4675, 0.7709], ["O", 0.1666, 0.833, 0.9626], ["N", 0.8458, 0.9806, 0.7652], ["N", 0.4453, 0.9844, 0.7963], ["Al", 0.7502, 0.9026, 0.9276], ["Al", 0.5224, 0.5473, 0.738], ["O", 0.8168, 0.8584, 0.8374], ["O", 0.0375, 0.5149, 0.6272], ["O", 0.5598, 0.1826, 0.9096], ["O", 0.3509, 0.6872, 0.9588], ["Al", 0.2459, 0.9724, 0.6489], ["N", 0.1174, 0.6436, 0.916], ["O", 0.6435, 0.0807, 0.759], ["Al", 0.8009, 0.9094, 0.6942], ["N", 0.481, 0.5267, 0.8639], ["O", 0.6353, 0.2905, 0.6274], ["N", 0.4127, 0.6321, 0.9099], ["O", 0.1298, 0.0968, 0.8689], ["O", 0.3192, 0.6834, 0.7838], ["Ba", 0.0222, 0.3265, 0.831], ["O", 0.7073, 0.9782, 0.8131], ["Al", 0.4204, 0.1016, 0.8207], ["O", 0.7135, 0.3258, 0.962], ["O", 0.9336, 0.9121, 0.7162], ["Al", 0.8419, 0.1446, 0.901], ["Al", 0.1525, 0.539, 0.6935], ["Al", 0.4352, 0.3647, 0.8438], ["Al", 0.2965, 0.8007, 0.8062], ["Al", 0.5591, 0.2094, 0.8743], ["O", 0.8221, 0.6953, 0.6257], ["O", 0.0045, 0.4943, 0.9648], ["O", 0.4466, 0.0041, 0.9572], ["O", 0.1823, 0.8265, 0.6253], ["O", 0.2366, 0.0226, 0.9143], ["N", 0.3882, 0.8633, 0.7307], ["N", 0.8947, 0.3226, 0.9133], ["Al", 0.675, 0.1693, 0.6415], ["Al", 0.7808, 0.068, 0.7435], ["O", 0.6706, 0.8496, 0.6273], ["N", 0.8431, 0.1913, 0.6271], ["N", 0.5246, 0.3065, 0.8161], ["O", 0.5791, 0.8418, 0.8648], ["O", 0.7455, 0.2551, 0.8065], ["Al", 0.3196, 0.322, 0.9481], ["Al", 0.1043, 0.0005, 0.6991], ["Ba", 0.5142, 0.2856, 0.6792], ["O", 0.1585, 0.4383, 0.8802], ["O", 0.1636, 0.2984, 0.7355], ["O", 0.2681, 0.3195, 0.8312], ["Al", 0.4564, 0.0201, 0.757], ["Al", 0.8412, 0.8287, 0.7496], ["Al", 0.0512, 0.3588, 0.7448], ["O", 0.6748, 0.0105, 0.9186], ["O", 0.9861, 0.3706, 0.7771], ["Al", 0.4825, 0.6462, 0.9459], ["O", 0.2497, 0.0598, 0.8185], ["N", 0.1963, 0.1768, 0.6829], ["O", 0.0025, 0.9966, 0.9658], ["O", 0.6939, 0.3864, 0.7622], ["Al", 0.5601, 0.6916, 0.8839], ["O", 0.4295, 0.1668, 0.7577], ["O", 0.8789, 0.6518, 0.9581], ["Al", 0.8665, 0.3288, 0.9503], ["Al", 0.9634, 0.6824, 0.7905], ["Al", 0.8493, 0.408, 0.7801], ["O", 0.4603, 0.6678, 0.7341], ["Al", 0.9337, 0.8398, 0.6474], ["O", 0.1564, 0.294, 0.9611], ["Al", 0.6417, 0.0734, 0.7967], ["Al", 0.6644, 0.6831, 0.6419], ["N", 0.9227, 0.0482, 0.9166], ["N", 0.9868, 0.0078, 0.6281], ["Al", 0.742, 0.959, 0.8485], ["N", 0.1659, 0.3374, 0.6309], ["O", 0.2694, 0.4789, 0.6813], ["O", 0.6933, 0.9297, 0.7183], ["O", 0.1576, 0.5368, 0.7309]]}, "definitions": "The barrier for holes is the channel's valence edge less the insulator's, and that for electrons is the insulator's conduction edge less the channel's. By our own rule, the glass's valence edge passes over one filled level for every 20 anions, which in oxides usually puts it 0.2 to 0.7 eV under the highest, and with nitrogen can put it further. Its conduction edge passes over up to as many empty levels that are spread over fewer than ten atoms.", "run_times": ["r²SCAN and HSE06 on the channel's crystal (4 atoms): 11 s on 16 vCPUs (Intel Xeon).", "melt, quench and vibrations of the glass with PET-MAD, 6 runs (123 atoms): 1,304 to 2,643 s each on 4 vCPUs (AMD EPYC, Intel Xeon).", "r²SCAN relaxation of the glass in the DFT code, 6 runs (123 atoms): 203 to 426 s each on 16 vCPUs (AMD EPYC, Intel Xeon).", "levels of the glass in the DFT code, once with HSE06 and twice with dielectric-dependent PBE0, 6 runs (123 atoms): 145 to 244 s each on 16 vCPUs (AMD EPYC).", "melt and quench of the insulator on the channel with PET-MAD, 10 runs (308 atoms): 879 to 1,975 s each on 16 vCPUs (AMD EPYC, Intel Xeon).", "r²SCAN relaxation of the stack in the DFT code, 10 runs (398 atoms): 389 to 859 s each on 16 vCPUs (AMD EPYC, Intel Xeon)."]}